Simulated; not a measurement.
{"formula": "CuScSnTeSe2", "space_group": "Cmcm", "property": "orbital make-up of the electronic states", "method": {"name": "r²SCAN, with Löwdin's projections of the states", "program": "our DFT code", "known_error": "In our tests on 61 crystals, our DFT code and VASP agreed within 0.05 eV on a centre and 1 point on a share nine times in ten, but another choice of orbitals often changes a share by 10 to 60% of itself, and typically moves a centre by 0.1 eV, or by 0.3 for an early metal's d and 0.7 for a metal's p."}, "notes": ["Our DFT code projects the states on free atoms' orbitals, made orthogonal by Löwdin's method, and our own script averages over energy, so counts and shares are approximate.", "A shell's centre is the mean energy of the middle 80% of its filled states, over all its element's atoms, and its marks are the means around their 10% and 90% points. Its count includes its share of the bonds, so a formally empty shell has one too.", "Energies are from the valence-band top, and states are counted down to −12 eV, or −17 for Sc 3d, Sn 5s, Sn 5p, Te 5s, Te 5p and Se 4p. A shell may have gaps between its marks, so its centre is a mean and needn't be a level. Weight in a distant band can pull a mark far out, and the centre too.", "The shares of the highest filled and the lowest empty state are means over any states that are degenerate with them. Those within 0.3 eV can differ, since a flatter band nearby can outweigh that state.", "The rest of the states lies in shells that aren't named, such as most elements' outer s, or in no orbital, as between the atoms. Most metals' empty p shells aren't projected on, so their neighbours' counts and shares take in part of that weight.", "The d shell of Sc is wide enough to take in part of the neighbours' states, so its weight in the filled states can be too high.", "These states are calculated without spin–orbit coupling, which would split Se 4p, Sn 5p and Te 5p, and could mix or swap the make-up of the band edges.", "The remaining notes are on the crystal's structure and ground state.", "r²SCAN puts Cu's and Ag's filled d levels too high, so such a compound's gap is typically 0.6 to 1.1 eV too narrow, and can close."], "structure": {"cell": {"a": 3.977, "b": 13.568, "c": 10.701}, "sites": [["Cu", "4c", 0, 0.4671, 0.25], ["Sc", "4a", 0, 0, 0], ["Sn", "4c", 0, 0.7875, 0.25], ["Te", "4c", 0, 0.0924, 0.25], ["Se", "8f", 0, 0.3685, 0.061]], "relaxed_in": "r²SCAN", "starting_structure": "a calculated one from the Open Quantum Materials Database"}, "values": {"filled_shells": {"Cu 3d": {"electrons_per_atom": 9.7, "centre_eV": -2.93, "lower_mark_eV": -4.1, "upper_mark_eV": -1.6}, "Sc 3d": {"electrons_per_atom": 1.7, "centre_eV": -3.05, "lower_mark_eV": null, "upper_mark_eV": -1.2}, "Sn 5s": {"electrons_per_atom": 1.9, "centre_eV": -6.56, "lower_mark_eV": -8.7, "upper_mark_eV": -1.8}, "Sn 5p": {"electrons_per_atom": 1.7, "centre_eV": null, "lower_mark_eV": null, "upper_mark_eV": -2.0}, "Te 5s": {"electrons_per_atom": 1.8, "centre_eV": -11.63, "lower_mark_eV": -11.9, "upper_mark_eV": -8.3}, "Te 5p": {"electrons_per_atom": 4.6, "centre_eV": -3.04, "lower_mark_eV": -5.4, "upper_mark_eV": -0.9}, "Se 4p": {"electrons_per_atom": 4.7, "centre_eV": -3.44, "lower_mark_eV": -5.6, "upper_mark_eV": -1.4}}, "shares_within_0.3_eV_of_the_valence_band_top_percent": {"Te 5p": 52, "Cu 3d": 17, "Se 4p": 17, "Sc 3d": 4, "Sn 5p": 4, "Sn 5s": 3, "the rest": 3}, "shares_within_0.3_eV_of_the_conduction_band_bottom_percent": {"Sn 5p": 42, "Sc 3d": 31, "Se 4p": 7, "Cu 3d": 4, "Te 5p": 4, "Sn 5s": 1, "Te 5s": 1, "the rest": 10}, "shares_of_the_highest_filled_state_percent": {"Te 5p": 64, "Se 4p": 18, "Cu 3d": 16, "Sn 5p": 1, "the rest": 2}, "shares_of_the_lowest_empty_state_percent": {"Sn 5p": 45, "Sc 3d": 33, "Se 4p": 6, "Cu 3d": 4, "Te 5p": 1, "Te 5s": 1, "the rest": 10}}, "ground_state": {"method": "r²SCAN", "program": "our DFT code", "energy_above_hull_meV_per_atom": 110, "magnetic_order": "none"}, "notes_on_the_results": {"notes": ["Part of Sn 5p lies far down, among the s bands, which pull its lower mark down to −12.1 eV, and can pull its centre too, which comes out at −4.74 eV, so neither is given as a value.", "Part of Sc 3d lies far down, among the s bands, which pull its lower mark down to −8.5 eV, so that isn't given as a value."]}, "run_times": {"this_property": ["Our DFT code, r²SCAN single point with density of states (12 atoms, 324 k-points, 1,350-point k-mesh for the density of states): 64 s on 16 vCPUs (AMD EPYC)."]}}